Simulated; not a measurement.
{"material": "VZn₃ on β-Ga₂O₃(100)", "family": "contacts to zinc oxide and gallium oxide", "design": {"semiconductor": "beta-Ga2O3", "face": "(100)", "contact": "VZn3"}, "name": "VZn₃ on β-Ga₂O₃(100)", "semiconductor": "beta-Ga2O3", "semiconductor_face": "(100)", "contact": "VZn3", "contact_structure": "relaxed from COD 1527225", "contact_space_group": "Pm-3m", "spin": "none, so any magnetic order is left out", "terminating_element": null, "segregated_element": null, "method": "Periodic cells of alternating semiconductor and contact, each with two interfaces and its own orientation of the contact, which takes the strain. The learned potential PET-MAD chose each cell's endings and arrangement. The DFT code then relaxed all but the semiconductor's middle in r²SCAN (PAW, 480 eV). A barrier joins r²SCAN's Fermi level to the bulk's HSE06 band edges through the electrostatic potential in that middle. It and the interface energy are means of the cell's two interfaces. The interface energy is against the bulk semiconductor and the strained contact, whose strain energy is the learned potential's, at the chemical potentials given, which are in the middle of any range that is left free, and against the pure element for any added atoms. That with no reservoir has each cell at the potentials that favour it least, of those that the two crystals allow. A relaxation has settled once its forces are under 0.12 eV/Å and the next step promises under 0.03 eV, or once they are under 0.35 eV/Å and two steps have gained under 0.03 eV.", "check_against_measurements": {"summary": "This method failed its comparison with measurements on such contacts. Against published electron barriers of 28 contacts on ZnO and β-Ga₂O₃, it was 0.57 eV off (root mean square), and 0.28 eV too low on average. The difference between two contacts was 0.75 eV off, which is worse than the 0.25 eV of predicting none, as it makes barriers vary with the metal far more than measured ones do. Compounds and interface energies are unchecked. That comparison came before the search was made to favour stoichiometric faces, and a rerun of most of its cases was still worse than predicting none. The calculated gaps of ZnO and β-Ga₂O₃ are only 2.50 and 4.19 eV, against a measured 3.35 (as quoted in Allen's thesis, University of Canterbury, 2008) and 4.88 (as quoted by Mock et al., Physical Review B 96, 245205, 2017), so hole barriers are probably too low. So these values are this method's, and aren't known to be a real contact's.", "properties": {}}, "notes": ["with one cell, the barrier is that of the arrangement found, and another search could give a different one", "every interface is clean and at 0 K; the search lets the outer 3 to 4 Å of each crystal mix, which for a reactive metal can take up most or all of the contact, as that may be only 11 Å thick", "the search is short and can miss the lowest arrangement, and the barriers have no image lowering or band bending", "the k-mesh is shifted to leave out the zone's centre, so states at a band's very edge aren't sampled; a negative barrier means that the Fermi level lies in the band, and its size is rough", "in choosing the cells, any more or less O than a stoichiometric face has was priced at whichever end of the semiconductor's range of chemical potentials favours it least"], "caution": "Some of these results are doubtful; see the notes after them.", "electron_barrier_eV": 0.4, "hole_barrier_eV": 3.78, "hse06_band_gap_eV": 4.19, "interface_energy_J_per_m2": 0.63, "interface_energy_with_no_reservoir_J_per_m2": 1.42, "values_are": "means over the cells", "cells_without_a_result": 0, "barrier_standard_error_eV": 0.27, "barrier_standard_error_is": "from the 0.27 eV by which such a contact's cells usually scatter", "chemical_potentials_against_the_elements_eV": {"Ga": -2.61, "O": -1.74, "V": -0.17, "Zn": -0.06}, "cells": [{"contact_face": "(100)", "contact_strains_percent": [1.7, -2.8], "area_angstrom2": 70.6, "formula": "Ga66O103V19Zn57", "electron_barrier_eV": 0.4, "hole_barrier_eV": 3.78, "interface_energy_J_per_m2": 0.63, "rough_electron_barriers_at_the_semiconductors_upper_and_lower_faces_from_the_field_in_its_middle_eV": [0.5, 0.31], "k_mesh": [4, 4, 1], "largest_force_eV_per_angstrom": 0.063, "relaxation_settled": true, "thickest_mixed_layer_angstrom": 0.8, "contact_atoms": 76, "contact_atoms_over_3.6_angstrom_from_the_semiconductors": 50, "structure_from_the_learned_potential": {"lattice_angstrom": [[6.077, 5.808, 0.0], [-6.077, 5.808, 0.0], [-2.253, 2.061, 40.323]], "species": ["Zn", "Zn", "Zn", "Zn", "Zn", "Zn", "Zn", "Zn", "Zn", "Zn", "Ga", "Ga", "O", "O", "V", "Ga", "V", "V", "V", "O", "O", "O", "O", "O", "O", "O", "O", "O", "O", "O", "O", "Ga", "Ga", "O", "O", "Ga", "Ga", "Ga", "Ga", "Ga", "Ga", "O", "O", "O", "O", "O", "O", "O", "O", "Ga", "Ga", "Ga", "Ga", "Ga", "Ga", "Ga", "Ga", "O", "O", "O", "O", "O", "O", "O", "O", "O", "O", "O", "O", "O", "O", "O", "O", "Ga", "Ga", "Ga", "Ga", "Ga", "Ga", "Ga", "Ga", "O", "O", "O", "O", "O", "O", "O", "O", "Ga", "Ga", "Ga", "Ga", "Ga", "Ga", "Ga", "Ga", "O", "O", "O", "O", "O", "O", "O", "O", "O", "O", "O", "O", "O", "O", "O", "O", "Ga", "Ga", "Ga", "Ga", "Ga", "Ga", "Ga", "Ga", "O", "O", "O", "O", "O", "O", "O", "O", "Ga", "Ga", "Ga", "Ga", "Ga", "Ga", "Ga", "Ga", "O", "O", "O", "O", "O", "O", "O", "O", "O", "O", "O", "O", "O", "O", "O", "O", "Ga", "Ga", "Ga", "Ga", "Ga", "Ga", "Ga", "Ga", "O", "O", "O", "O", "O", "O", "O", "O", "Ga", "Ga", "Ga", "Ga", "Ga", "Ga", "Ga", "O", "O", "O", "Zn", "O", "O", "O", "O", "Zn", "Zn", "Zn", "Zn", "Zn", "Zn", "Zn", "Zn", "Zn", "Zn", "Zn", "V", "Zn", "V", "V", "Zn", "V", "V", "Zn", "Zn", "Zn", "Zn", "Zn", "Zn", "Zn", "Zn", "Zn", "Zn", "Zn", "Zn", "Zn", "V", "V", "V", "V", "V", "Zn", "Zn", "Zn", "Zn", "Zn", "Zn", "Zn", "Zn", "Zn", "Zn", "Zn", "Zn", "Zn", "Zn", "Zn", "V", "V", "V", "V", "V", "Zn", "Zn", "Zn", "Zn", "Zn"], "cartesian_positions_angstrom": [[-3.205, 5.487, -15.706], [-0.814, 6.662, -15.697], [1.698, 7.725, -15.58], [1.735, 2.049, -15.679], [-0.64, 0.895, -15.641], [-1.738, 9.05, -15.599], [0.437, 4.301, -15.586], [-1.856, 3.134, -15.549], [0.581, 10.146, -15.456], [2.913, 5.367, -15.44], [-2.572, 7.33, -13.766], [0.961, 7.37, -13.254], [2.875, 5.38, -13.348], [5.378, 5.883, -13.279], [-1.408, 1.817, -13.206], [-4.142, 4.539, -13.189], [-1.159, 4.335, -13.115], [4.479, 4.38, -13.118], [1.338, 4.224, -13.046], [-2.649, 5.716, -12.85], [-2.823, 3.064, -12.795], [-0.232, 8.817, -12.767], [0.086, 2.801, -12.795], [2.97, 2.983, -12.731], [0.194, 5.704, -12.81], [1.548, 10.107, -11.143], [-1.524, 1.586, -11.067], [1.522, 7.442, -11.154], [4.499, 4.286, -11.032], [-1.381, 4.197, -11.014], [1.499, 4.214, -11.004], [-0.071, 8.736, -10.846], [-3.029, 2.922, -10.844], [1.497, 1.598, -10.863], [-1.524, 7.454, -10.845], [-3.06, 8.599, -10.779], [0.044, 2.822, -10.693], [1.506, 5.856, -10.094], [-1.494, 5.813, -10.049], [4.538, 5.832, -10.018], [-4.547, 5.801, -10.004], [3.004, 5.904, -9.036], [0.029, 5.857, -9.019], [-3.014, 5.764, -9.014], [-0.014, 0.021, -9.012], [0.033, 8.761, -8.946], [-3.038, 2.906, -8.951], [3.026, 2.95, -8.876], [-0.014, 2.899, -8.829], [-1.5, 8.736, -7.875], [1.527, 8.739, -7.857], [-1.55, 2.936, -7.816], [1.528, 2.936, -7.801], [0.004, 5.757, -7.048], [3.033, 5.75, -7.046], [-3.033, 5.751, -7.042], [-0.002, 11.548, -7.039], [4.556, 4.544, -7.022], [-4.552, 4.538, -7.003], [-1.52, 4.546, -6.981], [1.52, 4.554, -6.972], [-1.507, 7.152, -6.919], [1.522, 7.159, -6.906], [4.54, 7.144, -6.9], [-4.552, 7.134, -6.899], [-3.034, 5.963, -5.071], [-0.002, 0.151, -5.075], [-0.002, 5.965, -5.072], [3.04, 5.961, -5.072], [-3.038, 8.578, -4.931], [0.0, 2.77, -4.931], [0.0, 8.578, -4.931], [3.038, 8.578, -4.931], [-1.519, 7.369, -4.864], [1.519, 1.561, -4.864], [1.519, 7.369, -4.864], [-1.519, 1.561, -4.864], [-3.038, 4.38, -4.054], [0.0, 10.188, -4.054], [0.0, 4.38, -4.054], [3.038, 4.38, -4.054], [-1.519, 4.423, -3.02], [-4.557, 4.423, -3.02], [1.519, 4.423, -3.02], [4.557, 4.423, -3.02], [-1.519, 7.234, -2.931], [-4.557, 7.234, -2.931], [1.519, 7.234, -2.931], [4.557, 7.234, -2.931], [0.0, 7.276, -1.897], [-3.038, 7.276, -1.897], [3.038, 7.276, -1.897], [0.0, 1.469, -1.897], [-1.519, 4.288, -1.087], [1.519, 10.096, -1.087], [1.519, 4.288, -1.087], [-1.519, 10.096, -1.087], [0.0, 3.079, -1.02], [-3.038, 3.079, -1.02], [3.038, 3.079, -1.02], [0.0, 8.886, -1.02], [0.0, 5.69, -0.913], [-3.038, 5.69, -0.913], [3.038, 5.69, -0.913], [0.0, 11.498, -0.913], [-1.519, 4.504, 0.913], [-4.557, 4.504, 0.913], [1.519, 4.504, 0.913], [4.557, 4.504, 0.913], [-1.519, 7.116, 1.02], [-4.557, 7.116, 1.02], [1.519, 7.116, 1.02], [4.557, 7.116, 1.02], [0.0, 5.907, 1.087], [-3.038, 5.907, 1.087], [3.038, 5.907, 1.087], [0.0, 0.099, 1.087], [-1.519, 2.918, 1.897], [1.519, 8.726, 1.897], [1.519, 2.918, 1.897], [-1.519, 8.726, 1.897], [0.0, 2.961, 2.931], [-3.038, 2.961, 2.931], [3.038, 2.961, 2.931], [0.0, 8.769, 2.931], [0.0, 5.772, 3.02], [-3.038, 5.772, 3.02], [3.038, 5.772, 3.02], [0.0, 11.58, 3.02], [1.519, 5.814, 4.054], [-1.519, 5.814, 4.054], [4.557, 5.814, 4.054], [-4.557, 5.814, 4.054], [0.0, 2.826, 4.864], [3.038, 8.634, 4.864], [-3.038, 8.634, 4.864], [0.0, 8.634, 4.864], [1.519, 1.616, 4.931], [-1.519, 1.616, 4.931], [-1.519, 7.424, 4.931], [1.519, 7.424, 4.931], [1.518, 4.235, 5.071], [-1.518, 4.237, 5.08], [-1.514, 10.038, 5.065], [1.518, 10.039, 5.066], [0.006, 3.065, 6.882], [3.044, 3.037, 6.888], [-3.052, 3.044, 6.892], [0.009, 8.823, 6.914], [3.017, 5.641, 6.98], [0.005, 11.422, 6.987], [-3.028, 5.634, 7.014], [-0.0, 5.662, 7.051], [4.546, 4.424, 7.032], [-4.554, 4.419, 7.046], [1.507, 4.444, 7.058], [-1.515, 4.448, 7.072], [0.033, 1.448, 7.749], [3.004, 7.255, 7.803], [-2.962, 7.26, 7.835], [-0.002, 7.268, 7.929], [-1.506, 1.49, 8.773], [-4.53, 7.26, 8.821], [-1.551, 10.112, 8.976], [1.547, 7.289, 8.985], [-1.513, 7.286, 8.979], [1.502, 10.077, 9.023], [1.504, 4.329, 9.036], [-1.537, 4.322, 9.064], [-0.036, 10.261, 10.008], [3.036, 4.331, 10.048], [-3.064, 4.366, 10.075], [-0.007, 4.367, 10.139], [-1.429, 1.481, 10.623], [-4.581, 7.233, 10.68], [1.753, 7.176, 10.874], [3.261, 5.953, 10.985], [-0.027, 0.231, 10.956], [0.02, 2.671, 11.004], [-1.48, 7.488, 10.951], [3.155, 8.557, 11.105], [2.852, 2.784, 11.13], [-3.444, 5.752, 11.242], [-0.309, 9.085, 11.369], [0.031, 5.856, 11.978], [-0.511, 9.844, 13.184], [-4.089, 5.342, 13.173], [-3.102, 8.686, 13.202], [-2.942, 2.923, 13.268], [-0.558, 3.997, 13.394], [0.814, 7.639, 13.397], [-1.756, 6.522, 13.42], [1.938, 5.196, 13.46], [4.288, 6.314, 13.463], [0.554, 1.716, 13.508], [1.338, 9.358, 15.159], [-2.364, 4.694, 15.18], [3.711, 4.584, 15.193], [-3.579, 7.002, 15.196], [-1.098, 8.17, 15.213], [0.073, 5.82, 15.236], [-1.197, 2.341, 15.236], [-6.018, 5.772, 15.232], [1.261, 3.483, 15.271], [2.505, 6.981, 15.264], [-0.554, 4.085, 17.121], [4.313, 6.38, 17.108], [-2.969, 8.715, 17.112], [-4.176, 5.253, 17.098], [0.689, 7.575, 17.101], [0.66, 1.75, 17.116], [-0.529, 9.878, 17.101], [-1.75, 6.413, 17.109], [-2.978, 2.935, 17.106], [1.892, 5.234, 17.121], [-1.153, 2.334, 19.003], [3.718, 4.653, 19.012], [-3.584, 6.978, 19.009], [1.285, 9.305, 19.003], [0.072, 5.83, 19.007], [1.279, 3.497, 19.009], [-6.011, 5.816, 19.002], [-1.145, 8.145, 19.006], [-2.364, 4.663, 19.008], [2.5, 6.985, 19.005], [-0.537, 4.089, 20.9], [4.332, 6.405, 20.898], [-2.974, 8.72, 20.903], [-4.205, 5.222, 20.905], [0.676, 7.57, 20.912], [0.67, 1.749, 20.907], [-0.536, 9.876, 20.915], [-1.756, 6.41, 20.896], [-2.977, 2.923, 20.909], [1.897, 5.255, 20.899], [-1.151, 2.326, 22.772], [3.741, 4.675, 22.768], [-3.602, 6.952, 22.77], [1.258, 9.266, 22.845], [0.076, 5.862, 22.789], [1.289, 3.544, 22.779], [-6.011, 5.771, 22.865], [-1.178, 8.125, 22.848], [-2.359, 4.674, 22.78], [2.519, 6.996, 22.833]]}, "structure_relaxed_in_r2scan": {"lattice_angstrom": [[6.077, 5.808, 0.0], [-6.077, 5.808, 0.0], [-2.188, 1.947, 40.322]], "species": ["Zn", "Zn", "Zn", "Zn", "Zn", "Zn", "Zn", "Zn", "Zn", "Zn", "Ga", "Ga", "O", "O", "V", "Ga", "V", "V", "V", "O", "O", "O", "O", "O", "O", "O", "O", "O", "O", "O", "O", "Ga", "Ga", "O", "O", "Ga", "Ga", "Ga", "Ga", "Ga", "Ga", "O", "O", "O", "O", "O", "O", "O", "O", "Ga", "Ga", "Ga", "Ga", "Ga", "Ga", "Ga", "Ga", "O", "O", "O", "O", "O", "O", "O", "O", "O", "O", "O", "O", "O", "O", "O", "O", "Ga", "Ga", "Ga", "Ga", "Ga", "Ga", "Ga", "Ga", "O", "O", "O", "O", "O", "O", "O", "O", "Ga", "Ga", "Ga", "Ga", "Ga", "Ga", "Ga", "Ga", "O", "O", "O", "O", "O", "O", "O", "O", "O", "O", "O", "O", "O", "O", "O", "O", "Ga", "Ga", "Ga", "Ga", "Ga", "Ga", "Ga", "Ga", "O", "O", "O", "O", "O", "O", "O", "O", "Ga", "Ga", "Ga", "Ga", "Ga", "Ga", "Ga", "Ga", "O", "O", "O", "O", "O", "O", "O", "O", "O", "O", "O", "O", "O", "O", "O", "O", "Ga", "Ga", "Ga", "Ga", "Ga", "Ga", "Ga", "Ga", "O", "O", "O", "O", "O", "O", "O", "O", "Ga", "Ga", "Ga", "Ga", "Ga", "Ga", "Ga", "O", "O", "O", "Zn", "O", "O", "O", "O", "Zn", "Zn", "Zn", "Zn", "Zn", "Zn", "Zn", "Zn", "Zn", "Zn", "Zn", "V", "Zn", "V", "V", "Zn", "V", "V", "Zn", "Zn", "Zn", "Zn", "Zn", "Zn", "Zn", "Zn", "Zn", "Zn", "Zn", "Zn", "Zn", "V", "V", "V", "V", "V", "Zn", "Zn", "Zn", "Zn", "Zn", "Zn", "Zn", "Zn", "Zn", "Zn", "Zn", "Zn", "Zn", "Zn", "Zn", "V", "V", "V", "V", "V", "Zn", "Zn", "Zn", "Zn", "Zn"], "cartesian_positions_angstrom": [[-3.218, 5.576, -15.703], [-0.873, 6.805, -15.743], [1.659, 7.849, -15.678], [1.714, 2.145, -15.692], [-0.635, 0.955, -15.604], [-1.827, 9.193, -15.626], [0.37, 4.447, -15.564], [-1.87, 3.205, -15.554], [0.584, 10.205, -15.538], [2.805, 5.532, -15.416], [-2.684, 7.339, -13.801], [0.375, 7.34, -13.646], [2.888, 5.42, -13.309], [5.409, 5.938, -13.323], [-1.391, 1.877, -13.222], [-4.202, 4.426, -13.238], [-1.217, 4.371, -13.048], [4.454, 4.479, -13.108], [1.328, 4.288, -13.052], [-2.722, 5.681, -12.906], [-2.862, 3.037, -12.778], [-0.245, 8.891, -12.748], [0.082, 2.865, -12.77], [2.965, 3.008, -12.721], [0.173, 5.747, -12.669], [1.541, 10.102, -11.114], [-1.51, 1.594, -11.007], [1.516, 7.484, -10.913], [4.502, 4.286, -10.99], [-1.405, 4.197, -10.976], [1.503, 4.218, -10.938], [-0.033, 8.692, -10.842], [-3.059, 2.884, -10.826], [1.512, 1.614, -10.811], [-1.528, 7.455, -10.807], [-3.048, 8.633, -10.784], [0.051, 2.827, -10.683], [1.5, 5.858, -10.044], [-1.5, 5.815, -10.025], [4.542, 5.832, -9.991], [-4.546, 5.794, -10.006], [3.017, 5.878, -8.977], [0.009, 5.831, -8.964], [-3.022, 5.771, -8.978], [-0.004, 0.023, -8.976], [0.016, 8.78, -8.9], [-3.022, 2.931, -8.897], [3.034, 2.946, -8.848], [-0.011, 2.903, -8.8], [-1.502, 8.745, -7.855], [1.526, 8.742, -7.858], [-1.541, 2.944, -7.796], [1.533, 2.939, -7.8], [0.003, 5.75, -7.033], [3.036, 5.745, -7.036], [-3.033, 5.745, -7.035], [0.004, 11.541, -7.034], [4.559, 4.54, -6.956], [-4.549, 4.531, -6.953], [-1.519, 4.542, -6.918], [1.52, 4.545, -6.926], [-1.512, 7.154, -6.879], [1.52, 7.159, -6.876], [4.547, 7.145, -6.864], [-4.551, 7.137, -6.866], [-3.035, 5.972, -5.034], [0.002, 0.16, -5.039], [0.004, 5.973, -5.034], [3.039, 5.97, -5.034], [-3.038, 8.578, -4.931], [0.0, 2.77, -4.931], [0.0, 8.578, -4.931], [3.038, 8.578, -4.931], [-1.519, 7.369, -4.864], [1.519, 1.561, -4.864], [1.519, 7.369, -4.864], [-1.519, 1.561, -4.864], [-3.038, 4.38, -4.054], [0.0, 10.188, -4.054], [0.0, 4.38, -4.054], [3.038, 4.38, -4.054], [-1.519, 4.423, -3.02], [-4.557, 4.423, -3.02], [1.519, 4.423, -3.02], [4.557, 4.423, -3.02], [-1.519, 7.234, -2.931], [-4.557, 7.234, -2.931], [1.519, 7.234, -2.931], [4.557, 7.234, -2.931], [0.0, 7.276, -1.897], [-3.038, 7.276, -1.897], [3.038, 7.276, -1.897], [0.0, 1.469, -1.897], [-1.519, 4.288, -1.087], [1.519, 10.096, -1.087], [1.519, 4.288, -1.087], [-1.519, 10.096, -1.087], [0.0, 3.079, -1.02], [-3.038, 3.079, -1.02], [3.038, 3.079, -1.02], [0.0, 8.886, -1.02], [0.0, 5.69, -0.913], [-3.038, 5.69, -0.913], [3.038, 5.69, -0.913], [0.0, 11.498, -0.913], [-1.519, 4.504, 0.913], [-4.557, 4.504, 0.913], [1.519, 4.504, 0.913], [4.557, 4.504, 0.913], [-1.519, 7.116, 1.02], [-4.557, 7.116, 1.02], [1.519, 7.116, 1.02], [4.557, 7.116, 1.02], [0.0, 5.907, 1.087], [-3.038, 5.907, 1.087], [3.038, 5.907, 1.087], [0.0, 0.099, 1.087], [-1.519, 2.918, 1.897], [1.519, 8.726, 1.897], [1.519, 2.918, 1.897], [-1.519, 8.726, 1.897], [0.0, 2.961, 2.931], [-3.038, 2.961, 2.931], [3.038, 2.961, 2.931], [0.0, 8.769, 2.931], [0.0, 5.772, 3.02], [-3.038, 5.772, 3.02], [3.038, 5.772, 3.02], [0.0, 11.58, 3.02], [1.519, 5.814, 4.054], [-1.519, 5.814, 4.054], [4.557, 5.814, 4.054], [-4.557, 5.814, 4.054], [0.0, 2.826, 4.864], [3.038, 8.634, 4.864], [-3.038, 8.634, 4.864], [0.0, 8.634, 4.864], [1.519, 1.616, 4.931], [-1.519, 1.616, 4.931], [-1.519, 7.424, 4.931], [1.519, 7.424, 4.931], [1.516, 4.227, 5.037], [-1.518, 4.23, 5.047], [-1.516, 10.031, 5.032], [1.518, 10.032, 5.033], [0.007, 3.062, 6.854], [3.045, 3.035, 6.858], [-3.053, 3.044, 6.862], [0.006, 8.825, 6.877], [3.02, 5.644, 6.929], [0.008, 11.436, 6.936], [-3.032, 5.638, 6.972], [-0.005, 5.664, 7.006], [4.55, 4.43, 7.026], [-4.558, 4.422, 7.046], [1.508, 4.447, 7.055], [-1.517, 4.448, 7.077], [0.04, 1.448, 7.751], [3.008, 7.248, 7.79], [-2.966, 7.255, 7.831], [-0.005, 7.264, 7.916], [-1.503, 1.5, 8.739], [-4.525, 7.244, 8.807], [-1.547, 10.119, 8.938], [1.547, 7.291, 8.936], [-1.515, 7.296, 8.951], [1.486, 10.077, 8.994], [1.502, 4.317, 8.989], [-1.543, 4.337, 9.035], [-0.046, 10.269, 10.008], [3.031, 4.316, 10.022], [-3.074, 4.357, 10.06], [-0.001, 4.395, 10.139], [-1.441, 1.492, 10.606], [-4.589, 7.233, 10.69], [1.743, 7.16, 10.856], [3.251, 5.957, 10.886], [-0.044, 0.249, 10.919], [0.01, 2.679, 10.924], [-1.486, 7.5, 10.96], [3.148, 8.544, 11.049], [2.844, 2.774, 11.09], [-3.496, 5.719, 11.224], [-0.384, 9.13, 11.366], [0.038, 5.879, 11.957], [-0.545, 9.846, 13.209], [-4.1, 5.278, 13.195], [-3.065, 8.711, 13.226], [-2.926, 2.919, 13.292], [-0.513, 3.986, 13.379], [0.817, 7.684, 13.356], [-1.784, 6.511, 13.374], [1.965, 5.218, 13.424], [4.314, 6.337, 13.476], [0.625, 1.712, 13.518], [1.33, 9.335, 15.172], [-2.351, 4.684, 15.168], [3.722, 4.605, 15.19], [-3.563, 6.989, 15.183], [-1.105, 8.16, 15.201], [0.091, 5.822, 15.199], [-1.172, 2.331, 15.204], [-5.996, 5.761, 15.221], [1.292, 3.494, 15.254], [2.503, 6.983, 15.254], [-0.541, 4.083, 17.098], [4.327, 6.386, 17.102], [-2.951, 8.714, 17.104], [-4.167, 5.24, 17.095], [0.692, 7.568, 17.097], [0.68, 1.745, 17.094], [-0.522, 9.874, 17.104], [-1.738, 6.402, 17.093], [-2.958, 2.928, 17.097], [1.899, 5.233, 17.109], [-1.135, 2.338, 18.99], [3.723, 4.652, 19.004], [-3.575, 6.971, 18.986], [1.3, 9.3, 18.991], [0.078, 5.83, 18.99], [1.293, 3.495, 18.987], [-5.999, 5.812, 18.985], [-1.135, 8.14, 18.992], [-2.353, 4.658, 18.991], [2.511, 6.984, 18.989], [-0.536, 4.085, 20.877], [4.34, 6.41, 20.867], [-2.968, 8.706, 20.872], [-4.183, 5.222, 20.895], [0.685, 7.566, 20.904], [0.687, 1.743, 20.882], [-0.519, 9.872, 20.882], [-1.749, 6.396, 20.883], [-2.97, 2.918, 20.897], [1.896, 5.257, 20.872], [-1.133, 2.323, 22.761], [3.735, 4.684, 22.706], [-3.591, 6.959, 22.788], [1.28, 9.268, 22.853], [0.077, 5.84, 22.801], [1.303, 3.536, 22.736], [-5.99, 5.777, 22.804], [-1.17, 8.123, 22.798], [-2.34, 4.665, 22.795], [2.527, 7.002, 22.825]]}}], "notes_on_the_results": {"notes": ["in cell 1 one or more of the contact's atoms have at least four O neighbours, as in their oxide, which the mixed layer's thickness can miss; the barrier is that of this reacted interface", "at electron barriers under 0.31 eV the Fermi level is inside r²SCAN's own conduction band, whose electrons may hold the barrier up", "the search could add or remove atoms at the chemical potentials given, as if from a reservoir, and the interface energy includes what that gained; had the two crystals been their only source, with pure elements left over, the same cells would give 1.42 J/m², or less if those elements reacted in turn", "the valence edge is the highest level on the k-mesh, without spin–orbit coupling, so the gap and the hole barrier may be a little over this method's converged values"]}, "run_times": ["structure search with the learned potential PET-MAD (245 atoms): 1,896 s on 16 vCPUs (AMD EPYC).", "r²SCAN relaxation (245 atoms): 929 s on 16 vCPUs (Intel Xeon).", "r²SCAN single point (245 atoms): 1,069 s on 60 vCPUs (Intel Xeon)."]}